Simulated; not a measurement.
{"formula": "MoCr4Al", "space_group": "F-43m", "property": "optical response and colour of a metal", "method": {"name": "r²SCAN", "program": "dft", "known_error": "In our tests on 21 metals, its reflectance near 633 nm missed the measured one by 4 percentage points in the median, but by 19 to 28 in copper, TiN and AuAl₂, and in an earlier test by 38 in VN."}, "notes": ["The spectrum is that of independent particles, without local fields or spin–orbit coupling. The free electrons' damping isn't calculated, but taken as 0.1 eV. The transitions between bands are smeared by 0.1 eV, and their lifetimes, which would smooth peaks and dips, are left out.", "A reflectance is a flat surface's at normal incidence, and the colour is that of its mirror reflection in daylight. They and ε are means over polarisations. The film is free-standing and has that mean ε, and the sunlight is AM1.5G. The sphere is far smaller than the wavelength, and a value for a range is a mean over photon energy. The dip is the lowest clear local minimum from 390 to 750 nm, and its place is only rough.", "The lowest plasmon is taken as the first energy at which ε₁ rises through zero with an ε₂ under 2, or under 5 if that zero is sharp. The strongest peak of energy loss can lie far higher. Over 8 eV ε₁ often grazes zero, so the plasmon can be many eV wide, and another zero could have counted. Its energy hasn't been tested against measurement.", "The remaining notes are on the crystal's structure and ground state.", "r²SCAN puts the magnetic metals Cr, Fe and Co too low in energy beside many of their compounds, so one that has been made can seem unstable, most of all where that element is among its competing phases."], "values": {"unscreened_plasma_energy_of_free_electrons_eV": 4.69, "lowest_plasmon_eV": 21.03, "interband_onset_eV": null, "reflectance_percent": {"450 nm": 63, "550 nm": 63, "633 nm": 61, "650 nm": 63}, "permittivity_at_633_nm": {"ε1": 2.4, "ε2": 35}, "dip_in_reflectance": {"wavelength_nm": 610, "reflectance_percent": 61}, "interband_ε2": {"0.5 eV": 32, "0.75 eV": 20, "1 eV": 25, "1.25 eV": 40, "1.5 eV": 61, "2 eV": 35, "3 eV": 27, "5 eV": 13}, "colour_CIELAB": {"L*": 84, "a*": -3, "b*": 0, "C*": 3}, "sunlight_absorbed_by_an_opaque_piece_percent": 37, "daylight_through_a_10_nm_film_percent": 10, "absorption_of_a_small_sphere_in_water_um2_per_um3": {"400 to 700 nm": 8.0, "700 to 1350 nm": 2.0}, "mean_interband_ε2_from_800_to_2500_nm": 34}, "structure": {"cell": {"a": 6.724}, "sites": [["Mo", "4a", 0, 0, 0], ["Cr", "16e", 0.6248, 0.6248, 0.6248], ["Al", "4c", 0.25, 0.25, 0.25]], "relaxed_in": "r²SCAN", "starting_structure": "a calculated one from the Alexandria database"}, "ground_state": {"method": "r²SCAN", "program": "dft", "energy_above_hull_meV_per_atom": 246, "magnetic_order": "none"}, "notes_on_the_results": {"notes": ["The mean ε₁ first rises through zero at 0.72 eV, but with an ε₂ of 26 that is too damped to count as a plasmon. The lowest zero that is sharp, or has little loss, is the plasmon at 21.03 eV.", "Up to 8 eV, the mean ε₂ of the transitions between bands has local peaks of 32 at 0.5 eV, 64 at 1.6 eV and 5.4 at 7.7 eV. It is already over 1 at 0.3 eV, the lowest energy that is looked at, so no onset is given. A clear window, in which it stays under 1 just above the plasmon, is looked for only where the plasmon lies under 5 eV.", "The absorption of a small sphere of it in water has no strong, clear peak between 0.5 and 5 eV, but rises to 35 μm² per μm³ by 5 eV. The sphere's plasmon needs ε₁ near −3.5 and a small ε₂."]}, "run_times": {"this_property": ["r²SCAN single point with independent-particle optics (6 atoms, 9×9×9 k-mesh, 88 bands, k·p interpolation between the k-points): 33 s on 4 vCPUs (AMD EPYC)."]}}